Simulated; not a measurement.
{"property": "adsorption energy", "adsorbate": "C2H4", "adsorbate_name": "ethylene", "adsorbate_formula": "C2H4", "surface": "bare α-Al₂O₃(0001)", "series": ["Adsorption of the C2 hydrocarbons on bare α-Al₂O₃(0001), changing the order of the C–C bond", "Adsorption of C2H4 on bare oxides, changing the oxide", "Adsorption of C2H4 on α-Al₂O₃(0001), changing how the surface is ended"], "definition": "The energy of the slab with one adsorbate, less those of the relaxed clean slab and the free adsorbate, so that a negative one means binding. It has no zero-point, thermal or spin–orbit term.", "method": "Plane-wave PAW DFT, with a dipole correction and Gaussian smearing of 0.01 eV, extrapolated to none. r²SCAN+rVV10 relaxed the slabs at a cutoff of 570 eV with the Γ point. rev-vdW-DF2, RPBE-D3, HSE06-D3 and ωB97M-V are self-consistent single points on those structures, at 510 eV (570 for ωB97M-V). D3 is the dftd3 library's, with zero damping for RPBE and Becke–Johnson damping for HSE06. The free adsorbate is in a box, at Γ. The DFT code's cutoffs are the middle of a smooth edge, and its single points have its search for lower electronic states. The slab's runs have no spin, and that with the adsorbate was tested for a magnetic state.", "slab": "The slab was cut from the bulk crystal, with 4 Al–O₃–Al layers, of which the lowest is held. Its back is bare and relaxed. Its cell has 56 Al and 84 O, and one adsorbate on one side, which is 0.73 per nm².", "search": "The learned potential PET-MAD with D3 proposed poses from 80 starts and 48 further moves. DFT took a few steps in 10 trials, and went on to relax 4. The search was for the whole molecule, and didn't look for its reactions, whose products may lie much lower. Starts were put in contact, so a barrier may lie between the gas and a structure here.", "known_errors": "Against 25 measured energies of small molecules on bare MgO, TiO₂ and ZnO, r²SCAN+rVV10 passed our check. It missed them by 0.12 eV on average (20% of their mean), always binding too strongly, and changes between like cases by 0.08 eV (23%). The other methods' errors in the energies were 9% in rev-vdW-DF2, 17% in RPBE-D3, 24% in HSE06-D3 and 19% in ωB97M-V. In 76 adsorptions of molecules on silicon and, less often, its oxide and nitride, mostly weak ones, the mean differences from our values corrected to CCSD(T) were 8% (0.05 eV) for r²SCAN+rVV10, 10% for rev-vdW-DF2, 12% for ωB97M-V, 15% for RPBE-D3 and 17% for HSE06-D3. In 70 random cases, two searches that were at least as thorough as this one differed by over 0.05 eV in five (by up to 1.2 eV, or about 50%), and in a sixth only one of them found a minimum with the molecule whole. So a lower structure is missed in a few per cent or more. In 25 cases, 1.3 to 2 times the area moved the energy by 0.02 eV on average (1%), and 0.19 at most. In 27 cases on nine crystalline faces, a slab half as thick again moved it by 0.01 eV on average (1%) and 0.08 at most, but on rutile TiO₂(110) the thickness moved it by up to 0.3 eV (12%).", "adsorption_energy_eV": {"r²SCAN+rVV10": -0.91, "rev-vdW-DF2": -0.79, "RPBE-D3": -0.76, "HSE06-D3": -0.94, "ωB97M-V": -0.89}, "agreement": "The 5 functionals agree on the sign. They span 0.18 eV, or 20% of r²SCAN+rVV10's value.", "log10_of_the_desorption_rate_per_s": {"about": "Only an estimate, which takes the binding energy for the barrier. Its prefactor of 1e15 per second is assumed, and could be off by two or three powers of ten. Each 0.1 eV of error in the energy is about another, and r²SCAN+rVV10 mostly binds too strongly, so the true rate is probably higher, and may lie outside the range. A reaction may come first.", "150 °C": {"r²SCAN+rVV10": 4, "range_over_the_functionals": [4, 6]}, "300 °C": {"r²SCAN+rVV10": 7, "range_over_the_functionals": [7, 8]}}, "in_r²SCAN+rVV10": {"geometry": {"about": "A bond here is a distance within 0.4 Å of the sum of two covalent radii, or 0.3 Å with H, and a partial one within about 0.7 Å.", "binding": "Its C is near enough to the surface's Al for a long or partial bond.", "bonds_to_the_surface": {"adsorbate C (which had bonds to 1 C and 2 H) to surface Al (which had bonds to 3 O)": {"ang": [2.39], "bond_index_ICOBI": [0.16]}}, "height_of_its_lowest_C_over_the_outermost_Al_and_O_ang": 2.65, "its_most_changed_bonds_free_and_adsorbed_ang": {"C–C": [[1.325, 1.34]], "C–H": [[1.083, 1.087], [1.083, 1.087], [1.084, 1.083], [1.084, 1.083]]}, "angles_free_and_adsorbed_deg": {"at its bonded C": [[116.7, 121.7, 121.7], [117.0, 121.5, 121.5]]}, "largest_move_in_the_slab_but_for_H_ang": {"Al": 0.26}, "shortest_distance_to_its_periodic_images_ang": 9.62}, "parts_of_the_energy_eV": {"straining_the_slab": 0.19, "straining_the_adsorbate": 0.01, "joining_the_two_in_those_shapes": -1.11}, "rVV10's_term_within_the_whole_eV": -0.18, "bader_charges_e": {"net_on_the_adsorbate's_atoms": 0.02, "at_its_closest_bonds_before_and_after": {"adsorbate C (which had bonds to 1 C and 2 H)": [-0.03, -0.15], "surface Al (which had bonds to 3 O)": [2.55, 2.55]}}, "dipole_of_the_free_adsorbate_debye": 0.0, "shift_of_the_vacuum_level_on_adsorption_eV": -0.42, "vibrations": {"about": "Harmonic and unscaled. The slab is fixed. Modes against the surface are rough, and those under 100 cm⁻¹ aren't listed.", "free_per_cm": [3224, 3194, 3133, 3119, 1683, 1470, 1380, 1245, 1078, 973, 967, 831], "adsorbed_per_cm": [3227, 3203, 3118, 3114, 1639, 1471, 1371, 1248, 1090, 1047, 1014, 831, 336, 226, 207], "change_of_zero_point_energy_on_adsorption_eV": 0.06}, "structure": {"about": "In Å, from the slab's nearest atom, with z along the outward normal.", "cell_ang": [[12.576, 0.0, 0.0], [-6.288, 10.891, 0.0], [0.0, 0.0, 28.0]], "adsorbate": ["C 0.34 -0.61 2.29", "C -0.56 0.38 2.29", "H 1.38 -0.43 2.52", "H 0.06 -1.63 2.04", "H -1.61 0.20 2.04", "H -0.28 1.40 2.53"], "nearest_atoms_of_the_slab": ["Al 0.00 0.00 0.00", "O -1.28 -1.05 -0.41", "O 0.62 -3.00 -0.38", "O -2.91 0.96 -0.38", "O 1.55 -0.58 -0.41", "O -0.27 1.63 -0.41", "Al -0.89 -2.58 -1.26", "O -3.86 -1.45 -0.39", "Al -1.79 2.06 -1.26", "O -2.01 -3.70 -0.39", "Al -2.68 -0.52 -1.54"]}}, "orbital_levels_from_the_vacuum_eV": {"about": "A thin slab's edges differ from a thick crystal's, and may be those of either face. An empty level within 1.2 eV of the vacuum is left out.", "r²SCAN+rVV10": {"clean_slab_over_the_whole_zone": {"highest_filled": -6.63, "lowest_empty": -1.29}, "free_adsorbate": {"highest_filled": -6.95}, "with_the_adsorbate_on_the_mesh": {"highest_filled": -6.21, "lowest_empty": -2.08, "shares_of_those_on_the_adsorbate": [0.0, 0.91]}}, "HSE06": {"clean_slab_over_the_whole_zone": {"highest_filled": -7.37}, "free_adsorbate": {"highest_filled": -7.51}, "with_the_adsorbate_on_the_mesh": {"highest_filled": -6.93, "lowest_empty": -1.62, "shares_of_those_on_the_adsorbate": [0.0, 0.91]}}}, "runs_below": "They are those on the slab with its adsorbate, and any that ran out of memory. The references' had like inputs, and are left out with their warnings. The first steps were stopped after six on purpose, which the DFT code can call a failure.", "run_times": ["search for poses with the learned potential PET-MAD-S 1.6.0 and D3 (146 atoms): 1,452 s on 16 vCPUs (AMD EPYC).", "r²SCAN+rVV10 first steps from several poses in the DFT code, 3 runs (146 atoms): 154 to 449 s each on 8 vCPUs (AMD EPYC).", "r²SCAN+rVV10 relaxation, 4 runs (146 atoms): 143 to 527 s each on 8 vCPUs (AMD EPYC, Intel Xeon).", "r²SCAN+rVV10 forces at displaced structures, for vibrations, in the DFT code (146 atoms): 1,259 s on 8 vCPUs (AMD EPYC).", "r²SCAN+rVV10 single point (146 atoms): 305 s on 8 vCPUs (AMD EPYC).", "rev-vdW-DF2 and RPBE single points (146 atoms): 51 s on 8 vCPUs (AMD EPYC).", "HSE06 single point (146 atoms): 12 s on one H200.", "ωB97M-V single point (146 atoms): 16 s on one H200."]}